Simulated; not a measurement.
{"formula": "AgC3O5N5", "space_group": "P2_1/c", "property": "point defect", "of": {"defect": "O vacancy", "site": ["O", "4e", 0.0969, 0.6635, 0.4681]}, "method": {"name": "r²SCAN supercell at one k-point, searched from several starting structures in PBEsol, corrected for its size, and set against HSE06's band edges", "program": "VASP 6.6.1, with our DFT code for the band edges and the permittivity, and pydefect 0.10.1 for the correction", "known_error": "Seven anion vacancies' levels were 0.6 eV from measured ones on average; formation energies were 0.5 eV off for Schottky and Frenkel pairs, nearly all in halides, and a like calculation of neutral oxygen vacancies was 0.8 eV off."}, "notes": ["Charges from +2 to −2 were calculated, in a supercell of 112 atoms whose images lie 10.2 Å apart. There, at one mean-value k-point, away from Γ, VASP relaxed ten defect structures with PBEsol, and then, with r²SCAN, the best at each charge that the defect held. A relaxation stops, often at its first step in the second functional, once it is predicted to gain under 4 meV more in the first or 8 meV in the second, and that gain is counted. One that runs out of steps may have up to 50 meV left. The size correction (after Kumagai and Oba) uses a static permittivity of 4.0 to 5.4 by axis. Of three sites it is on the one that is lowest at a charge of 0, by 0.07 and 1.78 eV in PBEsol. Its other charges were started only there, and on another site its levels may differ. Of the five sites that O has, only three were calculated.", "The remaining notes are on the crystal's structure and ground state.", "r²SCAN puts Cu's and Ag's filled d levels too high, so such a compound's gap is typically 0.8 to 1.5 eV too narrow, and can close."], "caution": "Some of these results are doubtful; see the notes after them.", "structure": {"cell": {"a": 10.09, "b": 5.091, "c": 14.322, "beta": 103.53}, "sites": [["Ag", "4e", 0.1285, 0.1582, 0.1314], ["C", "4e", 0.2149, 0.5266, 0.3564], ["C", "4e", 0.3201, 0.1505, 0.8413], ["C", "4e", 0.4531, 0.2052, 0.9017], ["O", "4e", 0.0546, 0.66, 0.7954], ["O", "4e", 0.0969, 0.6635, 0.4681], ["O", "4e", 0.1786, 0.6768, 0.2042], ["O", "4e", 0.2292, 0.1791, 0.9966], ["O", "4e", 0.4241, 0.0526, 0.2781], ["N", "4e", 0.1456, 0.6885, 0.2831], ["N", "4e", 0.1771, -0.008, 0.9428], ["N", "4e", 0.3056, 0.1994, 0.2656], ["N", "4e", 0.4714, 0.5977, 0.5139], ["N", "4e", 0.4882, 0.6112, 0.1387]], "relaxed_in": "r²SCAN", "starting_structure": "a measured one from the Crystallography Open Database"}, "values": {"host_band_gap_eV": 2.69, "stable_charges": [1, 0], "transition_levels": [{"charges": "+1/0", "above_valence_band_eV": 0.73, "below_conduction_band_eV": 1.96}], "formation_energy_with_fermi_level_at_valence_band_top_eV": {"+1": -1.89, "0": -1.16}, "formation_energy_with_fermi_level_in_mid_gap_eV": -1.16, "growth_for_these_energies": {"chemical_potentials_from_elements_at_0_K_eV": {"O": -2.05}, "in_equilibrium_with": ["the phases into which the crystal would decompose, in its place", "elemental C", "solid CO₂ from the Materials Project"]}, "unpaired_electrons": {"+1": 1, "0": 0}, "capture_of_a_carrier": {"charge_before": 1, "captures": "electron", "zero_phonon_line_eV": 1.96, "relaxation_energy_eV": 0.38, "mean_phonon_energy_meV": 79, "huang_rhys_factor": null, "classical_barrier_to_nonradiative_capture_eV": 1.64, "emission_peak_if_radiative_eV": 1.58, "emission_width_at_300_K_eV": 0.43}}, "ground_state": {"method": "r²SCAN", "program": "our DFT code", "energy_above_hull_meV_per_atom": 906, "magnetic_order": "none"}, "notes_on_the_results": {"notes": ["Its formation energy is below zero at every Fermi level, so either the crystal takes up this defect in bulk, or a competing phase that would limit it isn't listed.", "Aligned by the mean electrostatic potential, HSE06's valence-band top lies 0.76 eV below r²SCAN's, and its conduction-band bottom 0.48 eV above r²SCAN's, whose gap is 1.46 eV with the supercell's settings. Unless it is said below, a deep level stays put while those edges move, so its depth changes by that edge's shift.", "At a charge of 0, its nearest N (at first 1.25 Å away) moves about 0.05 Å inwards. At a charge of +1, with one unpaired electron and 77% of the atoms' spin on one O, two Ag and one N, its nearest N (at first 1.25 Å away) moves by under 0.05 Å on average.", "By these energies the crystal can't form from N₂ and O₂ at 1000 K and 1 bar (−1.03 eV for N and −1.10 eV for O), so, of the growths that its competing phases allow, the one that needs the least of those gases is taken, whether or not it is the best. These energies put the crystal 900 meV per atom above its competing phases of other formulas, so it is taken as level with them, which narrows the chemical potentials' range or fixes them.", "At a charge of +1 the defect can capture an electron from the conduction-band bottom, which frees 1.96 eV. The atoms then move, by 3.6 amu^½ Å in mass-weighted distance, and give 0.38 eV to phonons, so the emission peaks at 1.58 eV. Of that relaxation, 0.14 eV is the correction for the cell's size, mostly for the ions' polarisation beyond it. The motion and its forces are only those within the cell. By the forces that set off that motion, the phonons' mean energy is 79 meV, and so the Huang–Rhys factor is 4.8. That makes the band 0.41 eV wide at half its height in the cold, and 0.43 eV at 300 K. The two states' parabolas cross 1.6 eV up, which is the classical barrier to capture without light. Any error in HSE06's gap passes into these energies. Stiff modes rule the phonons' mean energy, and far softer ones the atoms' motion, so that Huang–Rhys factor can't be trusted. The electron is taken from its band's edge, though by this method it first traps itself in this crystal, by 0.36 eV, which would lower the zero-phonon line by as much. In our tests in GaN, this method's emission peaks were 0.15 to 0.9 eV too low.", "With the Fermi level at the valence-band top, the formation energy is −0.24 eV at a charge of +2. By these runs that charge is never stable, and in a larger cell the defect may not keep it.", "With the Fermi level less than 1.89 eV above the valence-band top its energy is below zero, so it would form until it had pushed the Fermi level back. No growth is in equilibrium with so unstable a crystal. Its own atoms' chemical potentials are on average 0.90 eV higher than those that are used, and one element's may be many times that, which would shift the formation energies, but not the levels.", "The level (+1/0) lies inside r²SCAN's own valence band, and would leave the gap if it moved with that edge to HSE06's. HSE06 often makes so wide a gap too narrow, by a few tenths of an eV or, in the widest, by over 2 eV, so levels may lie further from one edge or both than is given, and one just inside the true gap may be missed. The edges' error also passes into the formation energies of charged states, and of those with a shallow or localised carrier."]}, "run_times": {"this_property": ["Our DFT code, r²SCAN single point (56 atoms, 18 k-points): 10 s on 16 vCPUs (AMD EPYC).", "Our DFT code, HSE06 single point with band energies (56 atoms, 18 k-points, bands at 4 k-points): 7.4 min on 32 vCPUs (AMD EPYC).", "Our DFT code, r²SCAN single point with band energies (56 atoms, 30 k-points, bands at 4 k-points): 18 s on 16 vCPUs (AMD EPYC).", "Our DFT code, r²SCAN DFPT Γ-point phonons, permittivity and Born charges with their ground state (56 atoms, 36 k-points, further k-points of its own for the field's response): 6.7 min on 16 vCPUs (AMD EPYC).", "pydefect, finite-size charge corrections, 10 runs: 2 to 3 s each on 4 vCPUs (AMD EPYC), summing to 28 s.", "Its runs, timed or not, include those on the perfect crystal, and any on an element, but not those behind its hull of competing phases."]}}